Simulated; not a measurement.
{"material": "amorphous Si₆₄C₁₉H₁₀N₇ at 2.044 g/cm³", "family": "covalent amorphous films", "design": {"base": "Si", "second": "H", "second_percent": 10, "third": "N", "third_percent": 7, "fourth": "C", "fourth_percent": 19, "packing": 84}, "nominal_atomic_percent": {"C": 19.0, "H": 10.0, "N": 7.0, "Si": 64.0}, "method": "One cell of this glass, which learned potentials quenched from the melt and DFT then relaxed. One cell's values scatter about the glass's. Springs hindered gas molecules from forming while it was hot, and where there is Si they also hinder any O from bonding to C or H. The density is an input. So fast a quench leaves far more dangling bonds than a real film has, and the composition may really crystallise or unmix. VASP then calculated the cells in r²SCAN+rVV10 at one k-point, without spin. A cell counts as relaxed if no force is over 0.15 eV/Å. A learned potential proposes how the ions follow a strain or a field, and directions in which it slides are pinned. That can leave one cell's modulus a fifth too high. The moduli are Voigt's averages, an upper bound. Neighbours are counted within 0.4 Å of the sum of their covalent radii but not across four-membered rings, and their means are over the atoms other than hydrogen. The mean bond length averages each kind of bond's median, and leaves out bonds to hydrogen. The formation energy is from the elements' crystals and molecules, whose runs had their own cutoff and k-meshes, with no correction. The electrons' responses are plain r²SCAN's. The spectrum is of independent electrons on a finer mesh, with the empty bands raised by HSE06's shift. The index is at 633 nm, from ε∞ in a finite field, with that spectrum's dispersion. A defect's absorption can pull a cell's index below √ε∞.", "check_against_measurements": {"summary": "Against measurements on deposited films, at their measured densities, this method's mean error, and its root-mean-square error in a change, were: Young's modulus 15% high and 31% (9 cases, and 4 with no value); index 31% high and 76% (10 cases, and 7 with no value); dielectric constant κ 4% low and 23% (13 cases, and 1 with no value). Over amorphous materials of all sorts, they were 1% high and 2% for 50 bond lengths, and 1% high and 13% for 53 coordination numbers. The index did no better than predicting no change. No formation energy or thermal conductivity was compared.", "properties": {"Young's modulus": {"bar": "missed, with an error in a change of 31%, against a bar of 22% and 143% for predicting no change", "least_change_taken_as_resolved": "37%"}, "dielectric constant κ": {"bar": "missed, with an error in a change of 23%, against a bar of 15% and 40% for predicting no change", "least_change_taken_as_resolved": "27%"}, "mean bond length": {"bar": "missed, with an error in a change of 2.7% among films, against a bar of 2% and 22% for predicting no change", "least_change_taken_as_resolved": "4%"}, "mean coordination number": {"bar": "missed, with an error in a change of 13% (15% among films), against a bar of 10% and 69% for predicting no change", "least_change_taken_as_resolved": "17%"}}, "failed": {"refractive index": "an error in a change of 76%, against a bar of 3.5% and 18% for predicting no change"}}, "atoms_in_the_cell": {"C": 20, "H": 10, "N": 8, "Si": 68}, "density_g_per_cm3": 2.044, "youngs_modulus_gpa": 104.557, "mean_coordination": 3.833, "mean_bond_length_angstrom": 2.103, "formation_energy_ev_per_atom": 0.122, "pressure_gpa": -4.302, "bulk_modulus_gpa": 54.677, "shear_modulus_gpa": 44.256, "hse06_gap_between_levels_at_gamma_ev": 0.406, "failures": ["It gave no response to a field. Its gap in r²SCAN is under 0.25 eV, which is too narrow for a finite field."], "structure_from_the_learned_potential": {"cubic_cell_side_angstrom": 12.267, "positions_angstrom": {"C": [[3.422, 9.835, 6.383], [0.612, 6.278, 0.885], [5.717, 8.119, 7.831], [5.493, 6.926, 10.653], [7.913, 10.261, 7.52], [7.957, 8.799, 10.161], [4.048, 6.97, 5.477], [9.548, 5.952, 8.627], [1.12, 6.797, 10.177], [3.13, 11.845, 9.579], [3.581, 5.747, 8.416], [3.112, 7.807, 0.009], [2.194, 0.334, 6.822], [10.615, 7.765, 11.299], [1.55, 7.631, 7.159], [3.297, 8.722, 9.383], [10.973, 2.89, 8.391], [11.003, 5.02, 10.815], [0.464, 0.52, 9.653], [11.135, 8.33, 8.376]], "H": [[7.896, 0.63, 11.397], [12.169, 4.694, 3.098], [1.913, 4.146, 2.042], [9.854, 2.723, 11.786], [10.455, 6.513, 4.106], [4.678, 2.361, 2.004], [8.723, 2.333, 5.798], [4.476, 5.444, 0.584], [2.125, 0.557, 12.066], [1.191, 9.382, 11.042]], "N": [[12.252, 5.444, 8.02], [10.713, 10.948, 6.983], [5.545, 10.712, 9.371], [1.054, 10.264, 8.141], [8.851, 0.403, 8.018], [11.957, 3.314, 0.919], [1.987, 4.948, 5.988], [10.227, 10.717, 9.721]], "Si": [[11.58, 10.364, 1.41], [9.587, 6.272, 10.609], [5.445, 2.162, 8.689], [1.922, 7.469, 1.459], [4.149, 6.343, 11.704], [2.548, 5.508, 10.078], [2.375, 9.168, 7.81], [11.257, 6.617, 5.357], [4.598, 7.294, 9.077], [2.957, 3.461, 5.99], [5.463, 1.876, 3.182], [11.623, 1.783, 1.739], [0.627, 0.755, 3.625], [5.278, 3.466, 5.018], [4.733, 12.128, 8.602], [3.761, 11.729, 6.387], [7.573, 3.09, 8.681], [10.047, 8.797, 0.446], [7.845, 12.118, 6.629], [8.346, 12.05, 0.282], [11.207, 3.352, 11.61], [3.763, 3.793, 8.21], [5.608, 5.968, 5.003], [9.704, 1.312, 3.044], [4.842, 8.615, 6.218], [9.47, 11.073, 8.204], [7.749, 5.478, 8.57], [6.848, 6.869, 6.928], [11.877, 9.722, 7.327], [2.146, 0.81, 10.6], [1.409, 1.628, 5.872], [12.103, 6.471, 11.501], [8.307, 8.745, 6.391], [11.71, 2.758, 6.616], [9.548, 1.693, 8.95], [6.343, 10.888, 3.186], [10.932, 4.735, 8.888], [0.265, 4.926, 6.344], [10.028, 11.743, 5.574], [10.056, 1.831, 5.287], [2.807, 6.305, 6.739], [7.263, 6.976, 10.42], [1.724, 9.935, 1.512], [7.925, 9.641, 12.004], [4.023, 10.264, 10.181], [4.447, 12.113, 4.021], [10.98, 11.578, 3.452], [2.105, 8.242, 10.743], [2.178, 3.157, 9.85], [10.065, 8.941, 9.893], [0.016, 2.348, 9.65], [6.6, 2.142, 6.629], [0.37, 7.071, 8.498], [3.88, 9.513, 0.246], [10.763, 0.027, 0.3], [7.495, 0.602, 2.428], [6.729, 9.548, 8.769], [2.294, 11.375, 3.302], [5.771, 7.652, 3.122], [3.45, 7.684, 3.734], [6.051, 9.306, 1.333], [0.531, 8.378, 5.677], [2.388, 9.541, 4.766], [10.998, 12.256, 10.254], [1.582, 11.892, 8.397], [0.539, 4.662, 1.744], [10.015, 7.28, 7.301], [6.666, 9.119, 4.723]]}}, "structure_relaxed_by_dft": {"cubic_cell_side_angstrom": 12.267, "positions_angstrom": {"C": [[3.411, 9.842, 6.372], [0.639, 6.243, 0.89], [5.703, 8.136, 7.832], [5.514, 6.899, 10.631], [7.897, 10.274, 7.498], [7.957, 8.828, 10.136], [4.024, 6.969, 5.487], [9.498, 5.963, 8.625], [1.124, 6.802, 10.182], [3.127, 11.841, 9.586], [3.583, 5.751, 8.428], [3.17, 7.773, 0.004], [2.193, 0.335, 6.832], [10.615, 7.764, 11.303], [1.543, 7.644, 7.169], [3.306, 8.73, 9.392], [10.966, 2.9, 8.381], [10.99, 5.029, 10.818], [0.453, 0.526, 9.652], [11.121, 8.332, 8.386]], "H": [[7.896, 0.653, 11.384], [12.038, 4.683, 3.079], [1.857, 4.112, 2.134], [9.861, 2.715, 11.732], [10.478, 6.564, 4.088], [4.693, 2.349, 1.981], [8.728, 2.369, 5.789], [4.506, 5.351, 0.545], [2.103, 0.543, 12.085], [1.246, 9.396, 11.115]], "N": [[12.219, 5.46, 8.005], [10.709, 10.961, 6.993], [5.548, 10.724, 9.377], [1.045, 10.259, 8.166], [8.852, 0.404, 8.03], [11.95, 3.301, 0.891], [1.972, 4.951, 6.004], [10.201, 10.714, 9.725]], "Si": [[11.666, 10.366, 1.454], [9.567, 6.261, 10.603], [5.431, 2.157, 8.7], [1.971, 7.418, 1.465], [4.141, 6.256, 11.687], [2.535, 5.483, 10.074], [2.375, 9.177, 7.819], [11.25, 6.634, 5.357], [4.573, 7.319, 9.051], [2.955, 3.462, 5.971], [5.472, 1.859, 3.162], [11.63, 1.785, 1.725], [0.639, 0.791, 3.611], [5.27, 3.443, 4.993], [4.728, 12.125, 8.589], [3.761, 11.732, 6.397], [7.569, 3.057, 8.724], [10.098, 8.887, 0.388], [7.858, 12.143, 6.626], [8.341, 12.06, 0.261], [11.223, 3.335, 11.57], [3.764, 3.778, 8.191], [5.575, 5.941, 5.034], [9.72, 1.308, 3.034], [4.823, 8.629, 6.218], [9.454, 11.072, 8.199], [7.737, 5.389, 8.491], [6.843, 6.899, 6.936], [11.869, 9.734, 7.332], [2.137, 0.797, 10.611], [1.413, 1.629, 5.877], [12.12, 6.458, 11.501], [8.326, 8.746, 6.38], [11.706, 2.758, 6.597], [9.565, 1.683, 8.954], [6.378, 10.876, 3.221], [10.921, 4.744, 8.889], [0.249, 4.928, 6.333], [10.052, 11.789, 5.586], [10.053, 1.85, 5.273], [2.788, 6.31, 6.754], [7.287, 7.068, 10.518], [1.843, 9.932, 1.556], [7.898, 9.678, 11.997], [4.029, 10.274, 10.187], [4.481, 12.115, 4.048], [11.011, 11.597, 3.476], [2.126, 8.233, 10.753], [2.198, 3.141, 9.83], [10.046, 8.943, 9.857], [0.041, 2.364, 9.618], [6.573, 2.151, 6.642], [0.366, 7.08, 8.504], [3.919, 9.514, 0.233], [10.771, 12.265, 0.306], [7.511, 0.59, 2.433], [6.717, 9.574, 8.748], [2.315, 11.404, 3.333], [5.738, 7.627, 3.135], [3.402, 7.661, 3.72], [6.06, 9.308, 1.364], [0.517, 8.388, 5.69], [2.366, 9.548, 4.758], [11.005, 12.237, 10.26], [1.578, 11.892, 8.393], [0.501, 4.629, 1.768], [9.991, 7.296, 7.289], [6.654, 9.083, 4.73]]}}, "run_times": ["melt and quenches on learned NEPs in LAMMPS, and an anneal on PET-MAD-S 1.6, 6 runs (105 to 108 atoms): 7,854 to 8,297 s each on 4 vCPUs (AMD EPYC).", "r²SCAN+rVV10 relaxation in VASP, 6 runs (105 to 108 atoms): 601 to 1,022 s each on 16 vCPUs (AMD EPYC).", "r²SCAN response to a field in VASP, 2 runs (106 atoms): 2,432 to 3,316 s each on 16 vCPUs (AMD EPYC).", "r²SCAN response to a field in VASP (again, by damped steps, as the Born charges had missed their sum rule) (106 atoms): 9,460 s on 16 vCPUs (AMD EPYC).", "r²SCAN+rVV10 force constants in VASP, 2 runs (106 atoms): 659 to 1,065 s each on 16 vCPUs (AMD EPYC).", "r²SCAN+rVV10 elastic constants in VASP, 6 runs (105 to 108 atoms): 1,157 to 2,055 s each on 16 vCPUs (AMD EPYC).", "HSE06 levels in VASP, 4 runs (106 to 108 atoms): 121 to 1,079 s each on 16 vCPUs (AMD EPYC).", "r²SCAN optical spectrum in VASP, 4 runs (106 to 108 atoms): 512 to 825 s each on 16 vCPUs (AMD EPYC).", "r²SCAN response to a field in VASP, with no result, 2 runs: 95 to 96 s each on 16 vCPUs (AMD EPYC)."]}